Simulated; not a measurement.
{"formula": "Ga2O3", "space_group": "Ia-3", "property": "band gap under pressure", "method": {"name": "r²SCAN, from cells of slightly less and more volume with the shape and atoms relaxed, at 0 K", "program": "dft", "known_error": "In our tests of r²SCAN on nine mostly stiff crystals without moments, the gap's dE/d ln V was on average 1.0 eV from the measured one and its dE/dP 7 meV per GPa, though a soft crystal's error per GPa can be many times that."}, "notes": ["The remaining notes are on the crystal's structure and ground state.", "The gap in r²SCAN is typically 20 to 30% too narrow, by our tests."], "caution": "The crystal's structure or ground state is in some doubt; see the notes after the results.", "structure": {"cell": {"a": 9.264}, "sites": [["Ga", "8a", 0, 0, 0], ["Ga", "24d", 0.286, 0, 0.25], ["O", "48e", 0.0919, 0.1394, 0.6349]], "relaxed_in": "r²SCAN", "starting_structure": "a calculated one from the Open Quantum Materials Database"}, "values": {"gap_slope_with_pressure_meV_per_GPa": 40.3, "gap_slope_with_log_volume_eV": -8.58, "least_direct_gap_slope_with_log_volume_eV": -8.77, "hydrostatic_bulk_modulus_GPa": 213}, "measured": ["Measured on Ga2O3 (β, C2/m): bulk modulus 185 GPa (Voigt average from measured single-crystal stiffnesses).", "Measured on Ga2O3 (β, C2/m): bulk modulus 185 GPa (single crystal)."], "ground_state": {"method": "r²SCAN", "program": "dft", "energy_above_hull_meV_per_atom": 34, "band_gap_eV": 3.26, "magnetic_order": "none"}, "notes_on_the_results": {"notes": ["With 2% less and more volume (steps of 0.02 in ln V), and the shape and atoms relaxed, the pressure changes by +4.48 and −4.05 GPa, which is a bulk modulus of 213 GPa.", "The r²SCAN gap changes by +175 meV when squeezed and by −169 meV when stretched, so dE/d ln V is −8.58 eV and dE/dP is 40.3 meV per GPa.", "The least direct gap changes by +178 meV when squeezed and by −173 meV when stretched, so its dE/d ln V is −8.77 eV and its dE/dP is 41.1 meV per GPa.", "The remaining notes are on the crystal's structure and ground state.", "The crystal lies 34 meV per atom above another structure of this formula, a measured one (COD 2004987) in space group C2/m."]}, "run_times": {"this_property": ["r²SCAN relaxation in a fixed cell, 3 runs (40 atoms, 5×5×5 k-mesh): from 15 s (3 steps) to 17 s (4 steps) on 16 vCPUs (AMD EPYC), summing to 48 s.", "r²SCAN single point with band energies, 3 runs (40 atoms, 3×3×3 k-mesh, bands at 9 k-points): 10 s each on 4 vCPUs (AMD EPYC), summing to 30 s.", "Together these used 15 vCPU-minutes."]}}